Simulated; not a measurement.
{"subject": "Diffusion of one Ir adatom at an A step (with a square microfacet) of Pt(111)", "series": ["Adatoms at an A step (with a square microfacet) of Pt(111), in which the adatom changes", "Ir adatoms at an A step (with a square microfacet) of metals' close-packed faces, in which the substrate's metal changes"], "substrate": "The cell has Pt₈₀ and one adatom, in 11.08 × 11.42 Å at 90°, and is 24.5 Å high. It was cut from the fcc crystal (a = 3.918 Å in PBEsol), with close-packed rows along x, and its lowest 40 atoms are held. The slab is the vicinal (3 2 2) face, whose straight steps have no kinks and lie only four or five rows apart. The clean slab was relaxed in each semilocal method, also from one random shake, which found nothing lower by over 0.02 eV. No other reconstruction was tried, whatever the real face does.", "method": {"PBEsol": "Plane-wave PAW in the DFT code, with a cutoff of 420 eV (the middle of a smooth one), 3 × 3 k-points centred on Γ, Gaussian smearing of 0.15 eV extrapolated to zero, and a dipole correction. Spin is collinear, with a free moment. Each site and saddle is converged to 0.03 eV/Å on DFT's own forces, and each saddle's DFT curvature along its path is negative or nearly zero, unless a doubt says otherwise. Forces had an SCF tolerance of 1e-6 eV an atom, which is looser than the default. Each energy had the default, and the program's search for lower electronic states. In a magnetic slab that search keeps the order of the slab's moments.", "r²SCAN+rVV10": "Converged in the same way at its own lattice constant (+0.2%), with a cutoff of 570 eV. Its points began at PBEsol's, and it had no search of its own for other sites or paths.", "RPBE": "Converged in the same way at its own lattice constant (+1.9%), with a cutoff of 420 eV. Its points began at PBEsol's, and it had no search of its own for other sites or paths.", "search": "The learned potential PET-MAD-S v1.6.0 and then PET-OMAD-S v1.0.0, corrected to this case's 41 PBEsol points, proposed the structures. From 19 unlike places it found 8 sites and traced 4 paths between sites, and 5 exchanges with one surface atom, of which DFT followed the lowest if it came within about 0.6 eV of the hops. Every energy here is DFT's, but which sites a saddle joins, and the stability of each point in other directions, rest on that corrected potential.", "left_out": "The energies have no zero-point or thermal part, and no spin–orbit coupling. The cell is neutral, and the surface has no defects but those named."}, "known_errors": ["Against 5 measured barriers along steps, r²SCAN+rVV10's median error is 35% (0.27 eV), and against 10 measured Ehrlich–Schwoebel barriers it is 0.15 eV (120% of their mean size), with 0.68 eV the worst. PBEsol's are 39% and 136%, and RPBE's 30% and 98%. Always guessing the median measured value would err by 18% and 0.05 eV (44%), so both miss our marks. It was noticed afterwards that one measured descent probably counts from a trap at the step's brink. Counted so, r²SCAN+rVV10's median error falls to 0.10 eV (85%), which still misses. Real steps have kinks, at which descent can be easier. On flat faces, mostly of metals, r²SCAN+rVV10's barriers have a median error of 26% against 87 measurements, which misses our mark of 20%.", "Against 26 measured adsorption energies of metal atoms, nearly all on metals, r²SCAN+rVV10's median error is 26% (0.53 eV; always guessing the measured median gives 15%), and it binds too strongly in 21. That misses our mark of 10%.", "A harder search from other starts, begun on another potential, was made for 7 random cases of this sort (1 slower one had not ended, and may do worse). It changed none of 27 barriers by over 0.03 eV, and 1 more had a value in only one of the searches. Rearranged structures are only met by chance, and it met one over 0.1 eV below the usual search's lowest in none of those cases.", "In 4 random cases at steps, one more layer with a finer k-mesh and more vacuum changed barriers by a mean of 0.02 eV (4% of their mean size) and at most 0.05 eV, and adsorption energies by a mean of 0.01 eV (1% or less of their mean size) and at most 0.01 eV. It changed one case's Ehrlich–Schwoebel barriers by more, from +0.09 to -0.06 eV by a hop, and from -0.07 to -0.16 by exchange. Wider terraces weren't tried. "], "meanings": "An adsorption energy is from the clean slab and the free atom, and is negative where the atom binds. The terrace's hop runs along the step, between the first and second rows behind the edge's own. A barrier for descending counts from the lowest site at the brink, or from the terrace's if the brink has none. An Ehrlich–Schwoebel barrier is the descent's saddle less that of the terrace's hop. In an exchange the adatom takes the place of an atom of the edge, and pushes it out to the step's foot. Exchange on the terrace and along the foot isn't covered, though on some (100) faces it is the terrace's easier move.", "doubts": ["Some of these results are doubtful; see the notes after them."], "energies_eV": {"barrier for hopping along the step's foot": {"PBEsol": 1.113, "r²SCAN+rVV10": 1.043, "RPBE": 0.98}, "barrier for descending by a hop": {"PBEsol": 0.659, "r²SCAN+rVV10": 0.512, "RPBE": 0.539}, "Ehrlich–Schwoebel barrier, by a hop": {"PBEsol": 0.048, "RPBE": -0.03}, "barrier for descending by exchange": {"PBEsol": 0.102, "r²SCAN+rVV10": 0.136, "RPBE": 0.107}, "Ehrlich–Schwoebel barrier, by exchange": {"PBEsol": -0.51, "RPBE": -0.462}, "adsorption energy at the step's foot": {"PBEsol": -6.963, "r²SCAN+rVV10": -6.228, "RPBE": -5.275}}, "agreement_between_methods": ["The barrier for hopping along the step's foot spans 0.133 eV among these 3 methods, or 13% of their mean size.", "They disagree on the sign of the Ehrlich–Schwoebel barrier, by a hop.", "The adsorption energy at the step's foot spans 1.688 eV among these 3 methods, or 27% of their mean size.", "Of descent by a hop and descent by exchange, descent by exchange is lower in PBEsol, r²SCAN+rVV10 and RPBE."], "rates_per_second": {"about": "At 25, 100, 250 and 400 °C, for crossing one copy of that saddle from the site that its barrier counts from, by transition-state theory with no tunnelling or recrossing. Every method takes PBEsol's prefactors, which treat the adatom alone, on a held slab, as a quantum harmonic oscillator. The prefactors haven't been checked against measurements, and an error of 0.1 eV in a barrier changes a rate 49-fold at 25 °C and 5.6-fold at 400 °C.", "hopping on the terrace": {"prefactor": "3.2e12, 3.2e12, 3.1e12, 3.1e12 (from vibrations of 3.6, 3.8 and 4.2 THz at the site, and 4.1 and 4.5 THz across the saddle)", "PBEsol": "7.1e8, 3.8e9, 2.6e10, 7.6e10", "r²SCAN+rVV10": "5.4e7, 4.9e8, 6.0e9, 2.4e10", "RPBE": "5.4e8, 3.1e9, 2.2e10, 6.7e10", "fastest_over_slowest": "13, 7.8, 4.3, 3.1"}, "hopping along the step's foot": {"prefactor": "3.6e12, 3.6e12, 3.6e12, 3.6e12 (from vibrations of 3.5, 3.6 and 4.2 THz at the site, and 3.2 and 4.7 THz across the saddle)", "PBEsol": "5.5e-7, 3.3e-3, 6.7e1, 1.6e4", "r²SCAN+rVV10": "8.4e-6, 2.9e-2, 3.2e2, 5.5e4", "RPBE": "9.7e-5, 2.1e-1, 1.3e3, 1.6e5", "fastest_over_slowest": "1.8e2, 63, 19, 9.9"}, "descending by a hop": {"prefactor": "2.4e12, 2.4e12, 2.4e12, 2.4e12 (from vibrations of 2.9, 3.5 and 4.5 THz at the site, and 4.0 and 4.6 THz across the saddle)", "PBEsol": "1.7e1, 3.0e3, 1.1e6, 2.8e7", "r²SCAN+rVV10": "5.3e3, 2.9e5, 2.8e7, 3.5e8", "RPBE": "1.9e3, 1.3e5, 1.5e7, 2.2e8", "fastest_over_slowest": "3.1e2, 97, 26, 13"}, "descending by exchange": {"prefactor": "3.2e12, 3.2e12, 3.1e12, 3.1e12 (assumed to be that for hopping on the terrace, so these rates may be tenfold off or more)", "note": "The barrier is under 3 kT from 250 °C in PBEsol and RPBE, and from 400 °C in r²SCAN+rVV10. The motion is then no longer by separate hops, and the rate is only a scale.", "PBEsol": "6.0e10, 1.3e11, 3.3e11, 5.4e11", "r²SCAN+rVV10": "1.6e10, 4.6e10, 1.5e11, 3.0e11", "RPBE": "4.9e10, 1.1e11, 2.9e11, 5.0e11", "fastest_over_slowest": "3.8, 2.9, 2.1, 1.8"}}, "sites_and_saddles_in_PBEsol": {"terrace site": {"nearest_neighbours_A": "1 Pt at 2.39, 2 Pt at 2.41", "distance_beyond_the_edge's_row_A": -3.74, "height_over_the_edge's_row_A": 1.75, "most_displaced_atom_of_the_slab": "Pt, by 0.49 Å", "adatom's_Bader_charge_e": 0.1, "adatom's_Hirshfeld_moment_muB": 0.44, "cell's_moment_muB": 0.85, "change_in_the_work_function_eV": -0.33}, "saddle on the terrace": {"nearest_neighbours_A": "1 Pt at 2.39, 1 Pt at 2.41, 1 Pt at 2.71, 1 Pt at 2.75", "distance_beyond_the_edge's_row_A": -3.38, "height_over_the_edge's_row_A": 1.79, "most_displaced_atom_of_the_slab": "Pt, by 0.49 Å", "adatom's_Bader_charge_e": 0.1, "adatom's_Hirshfeld_moment_muB": 0.64, "cell's_moment_muB": 1.13, "change_in_the_work_function_eV": -0.35, "adatom's_rough_share_of_the_motion_along_the_path": 0.82, "atoms_around_the_adatom_A": "Ir 0.00 0.00 0.00; Pt 0.86 -1.78 -1.34; Pt -0.96 1.05 -1.94; Pt 1.94 0.79 -1.72; Pt -2.08 -1.32 -1.22; Pt 0.59 3.15 -2.31; Pt -0.75 -1.21 -3.69; Pt -0.83 -3.76 -1.08; Pt 3.49 -1.49 -1.41; Pt -3.62 0.90 -1.87"}, "site at the brink": {"energy_over_the_terrace_site_eV": -0.396, "nearest_neighbours_A": "2 Pt at 2.42, 1 Pt at 2.47", "distance_beyond_the_edge's_row_A": -0.39, "height_over_the_edge's_row_A": 1.72, "most_displaced_atom_of_the_slab": "Pt, by 0.33 Å", "adatom's_Bader_charge_e": 0.07, "adatom's_Hirshfeld_moment_muB": 0.78, "cell's_moment_muB": 1.52, "change_in_the_work_function_eV": -0.35, "atoms_around_the_adatom_A": "Ir 0.00 0.00 0.00; Pt 1.64 -0.91 -1.52; Pt -1.64 -0.91 -1.52; Pt 0.00 1.62 -1.87; Pt 2.78 1.52 -1.94; Pt -2.78 1.52 -1.94; Pt 0.00 -0.68 -3.72"}, "saddle of the descent by a hop": {"energy_over_the_terrace_site_eV": 0.263, "nearest_neighbours_A": "2 Pt at 2.36", "distance_beyond_the_edge's_row_A": 0.99, "height_over_the_edge's_row_A": 1.58, "most_displaced_atom_of_the_slab": "Pt, by 0.28 Å", "adatom's_Bader_charge_e": 0.06, "adatom's_Hirshfeld_moment_muB": 1.21, "cell's_moment_muB": 2.1, "change_in_the_work_function_eV": -0.32, "adatom's_rough_share_of_the_motion_along_the_path": 0.96, "atoms_around_the_adatom_A": "Ir 0.00 0.00 0.00; Pt -1.62 0.55 -1.63; Pt 1.62 0.55 -1.63; Pt 0.00 2.83 -2.07; Pt 0.00 0.67 -3.88; Pt -1.40 -1.65 -3.29; Pt 1.40 -1.65 -3.29"}, "saddle of the descent by exchange": {"energy_over_the_terrace_site_eV": -0.294, "nearest_neighbours_A": "1 Pt at 2.35, 1 Pt at 2.44, 1 Pt at 2.46", "distance_beyond_the_edge's_row_A": -0.39, "height_over_the_edge's_row_A": 1.5, "most_displaced_atom_of_the_slab": "Pt, by 0.87 Å", "adatom's_Bader_charge_e": 0.08, "adatom's_Hirshfeld_moment_muB": 0.34, "cell's_moment_muB": 0.62, "change_in_the_work_function_eV": -0.24, "adatom's_rough_share_of_the_motion_along_the_path": 0.36, "atoms_around_the_adatom_A": "Ir 0.00 0.00 0.00; Pt -1.52 -1.31 -1.22; Pt 0.47 1.69 -1.69; Pt 1.94 -0.72 -1.32; Pt -2.32 1.49 -1.69; Pt 0.38 -0.65 -3.50; Pt 3.22 1.63 -1.72"}, "site at the step's foot": {"nearest_neighbours_A": "2 Pt at 2.53, 2 Pt at 2.58, 1 Pt at 2.64", "distance_beyond_the_edge's_row_A": 2.3, "height_over_the_edge's_row_A": -0.12, "most_displaced_atom_of_the_slab": "Pt, by 0.20 Å", "adatom's_Bader_charge_e": 0.11, "adatom's_Hirshfeld_moment_muB": 0.0, "change_in_the_work_function_eV": -0.11, "atoms_around_the_adatom_A": "Ir 0.00 0.00 0.00; Pt -1.51 -0.03 -2.03; Pt 1.51 -0.03 -2.03; Pt -1.39 2.15 -0.28; Pt 1.39 2.15 -0.28; Pt 0.00 -2.28 -1.34; Pt 0.00 2.35 -2.61; Pt -2.80 -2.36 -1.52; Pt 2.80 -2.36 -1.52"}, "saddle along the step's foot": {"energy_over_the_terrace_site_eV": -0.457, "nearest_neighbours_A": "1 Pt at 2.42, 1 Pt at 2.56, 2 Pt at 2.62", "distance_beyond_the_edge's_row_A": 2.9, "height_over_the_edge's_row_A": -0.17, "most_displaced_atom_of_the_slab": "Pt, by 0.41 Å", "adatom's_Bader_charge_e": 0.12, "adatom's_Hirshfeld_moment_muB": 0.0, "change_in_the_work_function_eV": -0.14, "adatom's_rough_share_of_the_motion_along_the_path": 0.78, "atoms_around_the_adatom_A": "Ir 0.00 0.00 0.00; Pt 0.00 0.56 -2.36; Pt 0.00 2.53 -0.33; Pt -1.37 -1.74 -1.39; Pt 1.38 -1.74 -1.39; Pt -2.79 0.54 -1.95; Pt 2.80 0.54 -1.95; Pt -2.78 2.75 -0.38; Pt 2.79 2.75 -0.38; Pt -1.39 2.92 -2.66; Pt 1.40 2.92 -2.66"}}, "clean_surface": {"work_function_eV": {"PBEsol": 5.7, "r²SCAN+rVV10": 5.69, "RPBE": 5.43}, "largest_Hirshfeld_moment_of_an_atom_muB": {"PBEsol": 0.0, "r²SCAN+rVV10": 0.25, "RPBE": 0.0}}, "free_atom": {"moment_muB": {"PBEsol": 3.0, "r²SCAN+rVV10": 3.0, "RPBE": 3.0}}, "notes_on_the_results": {"doubts": ["The methods give the adatom unlike spins at its lowest site, with 0.0 μB in PBEsol, 1.1 μB in r²SCAN+rVV10 and 0.0 μB in RPBE.", "The clean slab is magnetic in r²SCAN+rVV10 (up to 0.25 μB on an atom), but not in PBEsol and RPBE. That magnetism may be an error of the functional, which its values then carry."]}, "run_times": ["r²SCAN+rVV10 relaxation of a bulk metal in the DFT code (1 atoms): 10 s on 8 vCPUs (AMD EPYC).", "r²SCAN+rVV10 relaxation of a clean slab (80 atoms): 2,640 s on 16 vCPUs (AMD EPYC).", "PBEsol relaxation of a bulk metal in the DFT code (1 atoms): 7 s on 8 vCPUs (AMD EPYC).", "PBEsol relaxation of a clean slab, 2 runs (80 atoms): 131 to 319 s each on 16 vCPUs (AMD EPYC).", "search for sites and paths on the learned potential PET-MAD-S v1.6.0 (81 atoms): 610 s on 8 vCPUs (AMD EPYC).", "PBEsol single points that steer the search in the DFT code, 9 runs (81 atoms): 241 to 822 s each on 16 vCPUs (AMD EPYC 9755, Intel Xeon, Intel Xeon 6975P-C).", "search for sites and paths on the learned potential PET-OMAD-S v1.0.0, corrected to the DFT points so far, 3 runs (81 atoms): 247 to 736 s each on 8 vCPUs (AMD EPYC, Intel Xeon).", "PBEsol points that settle a minimum, and its search for lower states, in the DFT code, 3 runs (81 atoms): 473 to 516 s each on 16 vCPUs (AMD EPYC).", "PBEsol points that settle a saddle, and its search for lower states, in the DFT code, 4 runs (81 atoms): 632 to 2,972 s each on 16 vCPUs (AMD EPYC).", "PBEsol single point of a clean slab, with the search for lower states, in the DFT code (80 atoms): 296 s on 16 vCPUs (AMD EPYC).", "PBEsol states of a free atom in the DFT code (1 atoms): 30 s on 8 vCPUs (AMD EPYC).", "PBEsol single points for the adatom's vibrations in the DFT code, 6 runs (81 atoms): 220 to 1,177 s each on 16 vCPUs (AMD EPYC, Intel Xeon, Intel Xeon 6975P-C).", "r²SCAN+rVV10 single point of a clean slab, with the search for lower states, in the DFT code (80 atoms): 978 s on 16 vCPUs (AMD EPYC).", "r²SCAN+rVV10 states of a free atom in the DFT code (1 atoms): 242 s on 8 vCPUs (AMD EPYC).", "r²SCAN+rVV10 points that settle a minimum, and its search for lower states, in the DFT code, 3 runs (81 atoms): 2,119 to 4,030 s each on 16 vCPUs (AMD EPYC, Intel Xeon).", "convergence of a site or saddle in the DFT code, with no result as it ran out of memory: 3,148 s on 16 vCPUs (AMD EPYC).", "r²SCAN+rVV10 points that settle a saddle, and its search for lower states, in the DFT code (81 atoms): 3,205 s on 32 vCPUs (Intel Xeon).", "r²SCAN+rVV10 points that settle a saddle, and its search for lower states, in the DFT code, 3 runs (81 atoms): 3,255 to 3,665 s each on 16 vCPUs (AMD EPYC).", "RPBE relaxation of a bulk metal in the DFT code (1 atoms): 8 s on 8 vCPUs (AMD EPYC).", "RPBE relaxation of a clean slab, 2 runs (80 atoms): 104 to 449 s each on 16 vCPUs (AMD EPYC).", "RPBE single point of a clean slab, with the search for lower states, in the DFT code (80 atoms): 444 s on 16 vCPUs (AMD EPYC).", "RPBE states of a free atom in the DFT code (1 atoms): 49 s on 8 vCPUs (AMD EPYC).", "RPBE points that settle a minimum, and its search for lower states, in the DFT code, 3 runs (81 atoms): 548 to 865 s each on 16 vCPUs (AMD EPYC, Intel Xeon).", "RPBE points that settle a saddle, and its search for lower states, in the DFT code, 4 runs (81 atoms): 714 to 1,526 s each on 16 vCPUs (AMD EPYC, Intel Xeon)."]}